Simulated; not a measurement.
{"formula": "KOs2O6", "space_group": "Fd-3m", "property": "relaxed structure and ground state", "method": {"name": "r²SCAN+D3", "program": "dft", "in_general": "The crystal is relaxed with density functional theory in a plane-wave PAW code, using r²SCAN+D3, with spin. That is r²SCAN, a meta-GGA functional, with the D3(BJ) correction for dispersion forces. DFT starts from a learned potential's guess (PET-MAD or PET-OMat) where that lies near the starting structure, and from the starting structure too where the guess goes far. A few collinear magnetic orders are tried wherever a moment survives, and the relaxation keeps the starting symmetry unless such an order lowers it. All this is at 0 K, for perfectly ordered crystals, without zero-point energy, spin–orbit coupling or a Hubbard U. D3 adds an attraction between pairs of atoms, whose strength goes by their elements and their numbers of neighbours. It is used with Becke–Johnson damping and without its three-body term. D4 has one, but its pair terms differ too, since they depend on charges and have other fitted numbers. In the binding between layers, chains or molecules, that difference outweighed the triples in about half of 38 crystals that we compared. For some elements the pairs' strength can change abruptly with the number of neighbours, which put steps of up to 75 meV per atom in the energies of their measured crystals as we scaled the cells. Such steps turned up with Cr, Mn, Fe, Co, Ni, Ge, Mo, Tc, Ru, Pd, In, Sn, W, Re, Tl and Pb, though seldom with some of them.", "caveats": ["The ground state's runs didn't search the filling of the open d or f shell, so a state of lower energy, perhaps with a gap, may have been missed."]}, "values": {"volume_Å3_per_atom": 14.17, "density_g_per_cm3": 6.72, "formation_energy_eV_per_atom": -1.317, "band_gap_eV": 0.0, "magnetic_order": "antiferromagnetic", "net_spin_moment_μB_per_formula_unit": 0.0, "largest_atomic_spin_moment_μB": 0.65}, "structure": {"origin_choice": 2, "cell": {"a": 10.066}, "sites": [["K", "8a", 0.125, 0.125, 0.125], ["Os", "16d", 0.5, 0.5, 0.5], ["O", "48f", 0.4326, 0.125, 0.125]], "relaxed_in": "r²SCAN+D3", "starting_structure": "a measured one from the Crystallography Open Database", "before_relaxation": {"space_group": "Fd-3m", "origin_choice": 2, "cell": {"a": 10.086}, "sites": [["K", "8a", 0.125, 0.125, 0.125], ["Os", "16d", 0.5, 0.5, 0.5], ["O", "48f", 0.436, 0.125, 0.125]]}}, "measured": ["Measured at an unlisted temperature: a = 10.086 Å (Journal of Solid State Chemistry 179, 336, 2006; COD 1529026). The relaxed volume is 0.6% smaller. In the measured cell, the relaxed fractional coordinates put every atom within 0.04 Å of its measured place."], "notes_on_the_results": {"notes": ["Relaxed KOs₂O₆: space group Fd-3m, 18 atoms in the primitive cell, 14.17 Å³ per atom, 6.72 g/cm³", "Neighbours: K has 18 O (6 at 3.10 and 12 at 3.61 Å). Os has 6 O at 1.90 Å [OsO₆ octahedron]. O has 2 Os at 1.90 Å (138° apart) and 3 K (1 at 3.10 and 2 at 3.61 Å). The shortest Os–Os distance is 3.56 Å.", "Formation energy: −1.317 eV per atom, from bcc K (space group Im-3m), hcp Os (space group P6_3/mmc) and O₂ molecules.", "Magnetism: antiferromagnetic, with no net moment. Spins are opposed in 2/3 of the Os–Os pairs at 3.56 Å. The spins form (210) layers 1.1 Å apart, two up and two down. The moments within atomic spheres, whose radii are about 0.4 of each atom's shortest bond and so grow with it, are Os ±0.65; O ±0.05 and 0.00 μB.", "This is the lowest state found from seven collinear starts. On the structure to which parallel spins first relaxed, rougher runs with fewer k-points give the states these energies in meV per Os, by the share of Os–Os pairs that are opposed: this order (2/3 at 3.56 Å and 1/3 at 6.17 Å), −29; 2/3 at 3.56 Å and 2/3 at 6.17 Å (0.8 μB on Os), −26; 1/3 at 3.56 Å and 2/3 at 6.17 Å, −7.7; half at 3.56 Å and half at 6.17 Å (0.8 μB on Os), −2.5; no moments, 0. With each relaxed and with the full k-points, this state lies 55 meV per Os below the state without moments. The list leaves out further states, from +83 up.", "The state without moments gains 15.4 meV per Os by a distortion that changes the crystal's symmetry, to which an opposed order led, and the comparison allows for that.", "This order shifts atoms by up to 0.10 Å, which is averaged out in the structure above. Before that averaging, Os has 6 O (2 at 1.89, 2 at 1.91 and 2 at 1.92 Å).", "Band gap (r²SCAN+D3): none, as the valence and conduction bands overlap, by at least 0.17 eV. The density of states at the Fermi level, averaged over about 0.1 eV, is 0.25 per eV per atom."]}, "run_times": {"this_calculation": ["r²SCAN+D3 single point, 8 runs: from 6 s (18 atoms, 4×4×4 k-mesh, light settings) to 13 s (36 atoms, 32 k-points, light settings) on 4 vCPUs (AMD EPYC), summing to 74 s.", "r²SCAN+D3 single point, 6 runs (36 atoms, spin-polarised): from 11 s (32 k-points, light settings) to 86 s (245 k-points) on 16 vCPUs, summing to 3.1 min.", "r²SCAN+D3 relaxation, 8 runs: from 7 s (18 atoms, 6×6×6 k-mesh, 5 steps) to 68 s (36 atoms, 72 k-points, spin-polarised, 7 steps) on 16 vCPUs, summing to 4.8 min.", "r²SCAN+D3 single point (36 atoms, 32 k-points, spin-polarised, light settings): 2.4 min on 16 vCPUs (AMD EPYC).", "r²SCAN+D3 single point with band energies, 3 runs (36 atoms, 245 k-points, spin-polarised): from 68 s (bands at 15 k-points) to 1.7 min (bands at 66 k-points) on 16 vCPUs, summing to 4.5 min.", "s-dftd3, D3 dispersion energies at several volumes (18 atoms): 1 s on 4 vCPUs (AMD EPYC).", "Together these used 4.0 vCPU-hours."]}}